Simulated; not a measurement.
{"formula": "Na4CdP2", "space_group": "R-3m", "property": "Raman spectrum", "method": {"name": "harmonic modes at Γ, from force constants by displacements in r²SCAN+rVV10, and Born charges and Raman tensors by perturbation theory in r²SCAN, with Placzek's formula for a powder's areas at 532 nm and 300 K, off resonance", "program": "Our DFT code, with our own scripts for the modes, their symmetries and their areas", "known_error": "In our tests on 40 insulators, half of 110 measured Raman lines were met within 1.4%, and nine in ten within 7%; the line of largest area was the one that is measured strongest in 8 of 10 crystals (whose spectra we took from memory), and no efficiency was set against a measured one."}, "notes": ["Strongest means of largest area. Widths aren't calculated, and a narrow line may stand taller.", "Only a few kinds of bond are examined in naming a mode's motion, so it may also stretch others.", "The remaining notes are on the crystal's structure and ground state.", "The gap in r²SCAN+rVV10 is typically 20 to 30% too narrow, by our tests."], "caution": "Some of these results are doubtful; see the notes after them.", "values": {"lines_allowed_by_symmetry": 6, "strongest_line_cm-1": 334, "strongest_line_percent_of_area": 73, "strongest_line_efficiency_1e-9_per_cm_per_sr": 1900, "total_efficiency_1e-9_per_cm_per_sr": 2600, "lines": [{"frequency_cm-1": 58, "symmetry": "Eg", "area_percent_of_strongest": 28, "kinetic_energy_and_motion": "Na 52%, P 48%"}, {"frequency_cm-1": 105, "symmetry": "A1g", "area_percent_of_strongest": 4, "kinetic_energy_and_motion": "Na 99%"}, {"frequency_cm-1": 159, "symmetry": "A1g", "area_percent_of_strongest": "<1", "kinetic_energy_and_motion": "Na 100%"}, {"frequency_cm-1": 184, "symmetry": "Eg", "area_percent_of_strongest": 1, "kinetic_energy_and_motion": "Na 88%"}, {"frequency_cm-1": 208, "symmetry": "Eg", "area_percent_of_strongest": 3, "kinetic_energy_and_motion": "Na 60%, P 40%"}, {"frequency_cm-1": 334, "symmetry": "A1g", "area_percent_of_strongest": 100, "kinetic_energy_and_motion": "P 99%; stretches Cd–P symmetrically"}], "optical_modes_by_where_symmetry_allows_them": {"Raman": "3A1g + 3Eg", "infrared": "3A2u + 3Eu"}, "mean_electronic_permittivity": 5.33}, "structure": {"cell": {"a": 4.968, "c": 25.486}, "sites": [["Na", "6c", 0, 0, 0.2065], ["Na", "6c", 0, 0, 0.4057], ["Cd", "3a", 0, 0, 0], ["P", "6c", 0, 0, 0.0938]], "relaxed_in": "r²SCAN+rVV10", "starting_structure": "a calculated one from the Materials Project"}, "ground_state": {"method": "r²SCAN+rVV10", "program": "our DFT code", "energy_above_hull_meV_per_atom": 19, "magnetic_order": "none"}, "repeats": [{"of": "the Raman spectrum", "report": ["The force constants were calculated again, by displacements in VASP with r²SCAN+rVV10, on the first calculation's structure, with no atom relaxed again. The highest mode lies at 354 cm⁻¹. The line at 334 cm⁻¹ moves to 334. The strengths weren't repeated, so the choice of the strongest line is the first calculation's. They would be compared in PBEsol, whose gap here is under the 1 eV that VASP's permittivity needs to settle.", "A value that rests on strengths which weren't repeated (here the scattering efficiency of the strongest Raman line above 50 cm⁻¹; the scattering efficiency of all the Raman lines above 50 cm⁻¹, longitudinal ones aside; the share of the strongest Raman line in the spectrum's area) isn't checked by this."], "run_times": {"this_calculation": ["Our DFT code, r²SCAN+rVV10 finite-difference Γ-point phonons with their ground state (7 atoms, 500 k-points): 25 s on 16 vCPUs (AMD EPYC).", "Our DFT code, PBEsol DFPT Raman tensors and χ⁽²⁾ with their ground state (7 atoms, 5×5×5 k-mesh, 10×10×10 k-mesh for the density and further k-points of its own for the field's response): 3.5 min on 16 vCPUs (Intel Xeon)."]}}], "notes_on_the_results": {"notes": ["In the vibration at 334 cm⁻¹, with the largest move of an atom taken as 0.1 Å, the first-order changes of length include +0.10 Å for Cd–P (2.39 Å long) and −0.11 to +0.02 Å for Na–P (2.87 to 2.99 Å long, and changing most at 2.87).", "For the three strongest lines, the sites with at least 15% of the kinetic energy are: P (99%) in the A1g line at 334 cm⁻¹; P (48%), Na2 (29%) and Na1 (22%) in the Eg line at 58 cm⁻¹; Na2 (99%) in the A1g line at 105 cm⁻¹. An element's sites are numbered in the structure's order.", "With a least direct gap of only 1.29 eV in r²SCAN+rVV10, the Raman strengths are rough, and in our test a gap of 1.2 eV gave ZnO the wrong strongest line. They grow fast as a gap narrows, so any error in the gap shows in them, and a laser of 2.33 eV that is near the real gap, or above it, gives other strengths, by resonance.", "A separate calculation of its harmonic spectrum, by frozen waves, found no imaginary mode at its own wavevectors."]}, "run_times": {"this_property": ["Our DFT code, r²SCAN+rVV10 finite-difference Γ-point phonons with their ground state (7 atoms, 196 k-points): 31 s on 16 vCPUs (Intel Xeon).", "Our DFT code, r²SCAN DFPT permittivity and Born charges with their ground state (7 atoms, 196 k-points, further k-points of its own for the field's response): 14 s on 16 vCPUs (AMD EPYC).", "Our DFT code, r²SCAN DFPT Raman tensors and χ⁽²⁾ with their ground state (7 atoms, 5×5×5 k-mesh, 8×8×8 k-mesh for the density and further k-points of its own for the field's response): 2.2 min on 16 vCPUs (Intel Xeon).", "Together these used 48 vCPU-minutes."]}}